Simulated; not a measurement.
{"formula": "CaAuSi", "space_group": "P6_3/mmc", "property": "relaxed structure and formation energy", "method": {"name": "r²SCAN", "program": "our DFT code", "known_error": "On alloys and other crystals with few anions or none in our tests, it missed measured formation enthalpies by 0.05 eV per atom and volumes by 1.5% on average. Its competing phases and elements may have used any of our builds. Put on one zero, their energies agreed within 0.13 meV per atom in nine of ten, but about one magnetic run in fifty ended in another state."}, "notes": ["The values with spin–orbit coupling rest on a further run, with no atom moved and the spins started along c. All the others leave it out. In our tests on six compounds, our DFT code and VASP differed by 0.01 eV per atom on average in the coupling's effect on the formation energy.", "The hull is built from a list of measured and predicted phases of these elements, in the same method. Most of those were relaxed by a learned potential and then loosely by DFT, which in a few left the potential's cell as it was.", "In our tests the cohesive energies of 22 transition metals missed by 0.4 eV per atom on average, and a compound carries its elements' errors in proportion.", "The states at the Fermi level are averaged over about 0.1 eV.", "The formation energy is relative to fcc Ca, fcc Au and diamond Si."], "caution": "Some of these results are doubtful; see the notes after them.", "values": {"formation_energy_eV_per_atom": -0.706, "energy_above_hull_meV_per_atom": 39, "cohesive_energy_eV_per_atom": 4.1, "band_gap_eV": 0.0, "states_at_fermi_level_per_eV_per_atom": 0.44, "unenhanced_sommerfeld_coefficient_mJ_per_K2_per_mol_of_atoms": 1.03, "density_g_per_cm3": 6.69, "volume_Å3_per_atom": 21.92, "magnetic_order": "ferromagnetic", "kind_of_order_is_decided_in_this_method": true, "net_moment_μB_per_formula_unit": 0.3, "formation_energy_with_spin_orbit_eV_per_atom": -0.739, "band_gap_with_spin_orbit_eV": 0.0, "dimensions_of_bonding": 3, "is_polar": false, "nearest_neighbours_Å": {"Au–Si": 2.45, "Ca–Au": 3.23}, "neighbours": {"Ca": "6 Au at 3.23 Å and 6 Si at 3.23 Å", "Au": "3 Si at 2.45 Å and 6 Ca at 3.23 Å", "Si": "3 Au at 2.45 Å and 6 Ca at 3.23 Å"}, "lowest_mixture_of_other_formulas": [{"formula": "Ca4Au5Si3", "space_group": "Cm", "share_of_atoms": 0.667, "formation_energy_eV_per_atom": -0.759, "structure_is_by_analogy": true}, {"formula": "Ca2AuSi3", "space_group": "Fmmm", "share_of_atoms": 0.333, "formation_energy_eV_per_atom": -0.688, "structure_is_by_analogy": true}], "energy_above_that_mixture_meV_per_atom": 30}, "structure": {"cell": {"a": 4.235, "c": 8.466}, "sites": [["Ca", "2a", 0, 0, 0], ["Au", "2c", "1/3", "2/3", 0.25], ["Si", "2d", "1/3", "2/3", 0.75]], "relaxed_in": "r²SCAN", "before_relaxation": {"source": "a calculated one from the Alexandria database", "space_group": "P6_3/mmc", "cell": {"a": 4.348, "c": 7.96}, "sites": [["Ca", "2a", 0, 0, 0], ["Au", "2c", "1/3", "2/3", 0.25], ["Si", "2d", "1/3", "2/3", 0.75]]}}, "notes_on_the_results": {"notes": ["DFT reaches this structure both by itself and after a learned potential has taken the relaxation's first steps. No distortion of lower symmetry was looked for, except any that an order of spins or orbitals brings, so the crystal may be unstable against one.", "The crystal lies 39 meV per atom above another structure of this formula, one from OQMD in space group Imm2. That structure has a formation energy of −0.744 eV per atom and 20.0 Å³ per atom, and is listed with 6 atoms in its primitive cell. On its own mesh of k-points, that structure's gap is zero in r²SCAN.", "DFT often gives a metal weak moments that the real one lacks, so this one's may not be real.", "Its states at the Fermi level have no value with spin–orbit coupling, since the ground state and the further runs with it and without it don't all have the same net moment, which may or may not be the coupling's doing."]}, "run_times": {"relaxation_and_ground_state": ["The learned potential PET-MAD, first guess at the structure, which DFT may not use (6 atoms): 11 s on 4 vCPUs (AMD EPYC).", "Our DFT code, r²SCAN single point, 10 runs (6 atoms): from 5 s (81 k-points, spin-polarised) to 22 s (864 k-points, spin-polarised) on 4 vCPUs (Intel Xeon), summing to 1.9 min.", "Our DFT code, r²SCAN single point, 3 runs (12 atoms, spin-polarised, light settings): from 18 s (243 k-points) to 22 s (250 k-points) on 16 vCPUs (Intel Xeon), summing to 60 s.", "Our DFT code, r²SCAN relaxation, 2 runs (6 atoms, 405 k-points, spin-polarised): 7 s (5 steps) and 23 s (10 steps) on 16 vCPUs (Intel Xeon).", "Our DFT code, r²SCAN relaxation, 2 runs (6 atoms, 4 steps): 9 s (405 k-points) and 25 s (144 k-points, spin-polarised) on 4 vCPUs (Intel Xeon).", "Our DFT code, r²SCAN single point with band energies (6 atoms, 864 k-points, bands at 158 k-points, spin-polarised): 10 s on 16 vCPUs (Intel Xeon).", "Our DFT code, r²SCAN single point with density of states (6 atoms, 196 k-points, 1,568-point k-mesh for the density of states, spin-polarised): 16 s on 4 vCPUs (Intel Xeon).", "Our DFT code, r²SCAN+SOC single point with density of states (6 atoms, 196 k-points, 1,568-point k-mesh for the density of states): 19 s on 16 vCPUs (Intel Xeon).", "Together these used 43 vCPU-minutes."]}}